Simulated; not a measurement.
{"formula": "Ca2YbSe3", "space_group": "P-3m1", "property": "band gap", "method": {"name": "HSE06, without phonons or spin–orbit coupling, but for the values that name the coupling", "program": "dft", "known_error": "In our tests on two compounds of divalent ytterbium, HSE06's gap without spin–orbit coupling was 0.3 and 0.85 eV narrower than the measured one."}, "notes": ["The change that spin–orbit coupling makes to the gap is from HSE06 made self-consistent with it.", "HSE06 puts ytterbium's filled 4f levels too high, so a gap that starts from them is too narrow, and far too narrow with the coupling.", "The remaining notes are on the crystal's structure and ground state.", "r²SCAN binds trivalent Yb too weakly, by about 0.6 eV for each Yb atom beyond its usual error, and divalent YbCl₂ by 0.4, in our tests against measurement."], "caution": "The crystal's structure or ground state is in some doubt; see the notes after the results.", "values": {"band_gap_eV": 1.42, "gap_type": "indirect", "valence_top_at": "Γ", "conduction_bottom_at": "M", "least_direct_gap_eV": 1.54, "least_direct_gap_at": "M", "band_gap_with_spin_orbit_eV": 0.87, "least_direct_gap_with_spin_orbit_eV": 0.96}, "structure": {"cell": {"a": 4.151, "c": 10.18}, "sites": [["Ca", "2d", "1/3", "2/3", 0.3327], ["Yb", "1a", 0, 0, 0], ["Se", "1b", 0, 0, 0.5], ["Se", "2d", "1/3", "2/3", 0.8368]], "relaxed_in": "r²SCAN+rVV10", "starting_structure": "a calculated one from the Open Quantum Materials Database"}, "ground_state": {"method": "r²SCAN+rVV10", "program": "dft", "energy_above_hull_meV_per_atom": 6, "band_gap_eV": 0.0, "band_gap_with_spin_orbit_eV": 0.0, "magnetic_order": "none"}, "notes_on_the_results": {"notes": ["The structure was relaxed as a metal's, since r²SCAN+rVV10 leaves it no gap.", "The remaining notes are on the crystal's structure and ground state.", "r²SCAN puts ytterbium's filled 4f states too high, which often closes a gap. In that functional the crystal's electrons nearly fill whole bands, so the real one may well be a semiconductor."]}, "run_times": {"this_property": ["HSE06 single point with band energies (6 atoms, 144 k-points, bands at 8 k-points): 2.6 min on 16 vCPUs (Intel Xeon).", "r²SCAN+SOC single point with band energies (6 atoms, 243 k-points, with a search for the band edges over many further k-points): 12 s on 16 vCPUs (Intel Xeon).", "HSE06+SOC single point (6 atoms, 144 k-points): 4.4 min on 16 vCPUs (Intel Xeon).", "HSE06+SOC single point with band energies (6 atoms, 144 k-points, bands at 6 k-points): 13 min on 16 vCPUs (Intel Xeon).", "r²SCAN single point, 2 runs (6 atoms): 7 s (72 k-points) and 17 s (576 k-points) on 4 vCPUs (Intel Xeon).", "r²SCAN single point with band energies, 2 runs (6 atoms, 400 k-points): 15 s (bands at 9 k-points) and 24 s (bands at 192 k-points) on 4 vCPUs (Intel Xeon).", "r²SCAN single point with band energies (6 atoms, 400 k-points, bands at 552 k-points): 12 s on 16 vCPUs (Intel Xeon).", "Together these used 5.4 vCPU-hours."]}}